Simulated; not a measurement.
{"formula": "CsPO2F2", "space_group": "Pnma", "property": "Seebeck coefficient against doping and temperature", "of": {"carriers": "electrons"}, "method": {"name": "Boltzmann equation at a constant relaxation time, on HSE06's bands with spin–orbit coupling, as our own script fitted them to its levels and r²SCAN's", "program": "The DFT code and BoltzTraP2 26.3.1", "known_error": "In our only tests with gaps over 1 eV in r²SCAN, on three oxides and TiCoSb, whose gaps reach 2.2 eV, it fell short of all 14 measured coefficients, typically by a third. Our checks add no k-points between the lines that a note describes, so a value can occasionally be off by several times what they show, above all where many bands cross near an edge, as in a supercell."}, "notes": ["Each mass is that of one parabolic band with as many electrons and the same conductivity or Seebeck coefficient.", "The values without an axis are for grains of all orientations side by side.", "While one sign of carrier conducts, the coefficient depends on how the relaxation time changes with energy, and not on its length. The second set of values has scattering in proportion to the density of states, which in doped crystals missed measurements by more, nearly always falling short, and sometimes had the wrong sign.", "The highest power factor is sought among the dopings of 10¹⁷ to 10²¹ per cm³ that give the coefficient the carriers' own sign, and leave the Fermi level within 0.5 eV of the gap.", "Doping only moves the Fermi level in the static crystal's bands, which is crude at 10²¹ per cm³. Phonon drag and polarons are left out, and whether the crystal can be so doped or so heated isn't calculated.", "The remaining notes are on the crystal's structure and ground state.", "The gap in r²SCAN is typically 20 to 30% too narrow, by our tests."], "values": {"net_doping_per_cm3": [1e+18, 1e+19, 1e+20, 1e+21], "seebeck_coefficient_microvolt_per_K": {"300 K": [-406, -215, -70, null], "600 K": [-496, -300, -126, null], "900 K": [-549, -352, -168, null]}, "seebeck_coefficient_with_scattering_by_density_of_states_microvolt_per_K": {"300 K": [-363, -175, null, null], "600 K": [-450, -255, -90, null], "900 K": [-501, -305, -126, null]}, "seebeck_coefficient_by_axis_microvolt_per_K": {"a": {"300 K": [-406, null, null, null], "600 K": [null, null, -126, null], "900 K": [-549, -352, -168, null]}, "b": {"300 K": [null, null, null, null], "600 K": [null, null, -125, null], "900 K": [null, null, -167, null]}, "c": {"300 K": [-406, -215, -70, null], "600 K": [-496, -300, -126, null], "900 K": [-549, -352, -168, null]}}, "conductivity_over_relaxation_time_1e18_per_ohm_m_s": {"300 K": [null, null, 5.3, null], "600 K": [null, 0.54, 5.2, null], "900 K": [0.053, 0.52, 5.1, null]}, "conductivity_over_relaxation_time_by_axis_1e18_per_ohm_m_s": {"a": {"300 K": [0.057, null, 5.5, null], "600 K": [null, null, 5.5, null], "900 K": [0.055, 0.55, 5.4, null]}, "b": {"300 K": [null, null, null, null], "600 K": [null, null, 4.9, null], "900 K": [null, null, 4.8, null]}, "c": {"300 K": [0.055, 0.55, 5.3, null], "600 K": [0.054, 0.54, 5.3, null], "900 K": [0.053, 0.53, 5.2, null]}}, "fermi_level_above_the_conduction_band_bottom_eV": {"300 K": [-0.06, 0.01, 0.15, null], "600 K": [-0.17, -0.04, 0.13, null], "900 K": [-0.3, -0.12, 0.11, null]}, "conductivity_mass_in_electron_masses": {"300 K": [null, null, 0.53, null], "600 K": [null, 0.53, 0.54, null], "900 K": [0.54, 0.54, 0.55, null]}, "seebeck_mass_in_electron_masses": {"300 K": [0.51, 0.51, 0.51, null], "600 K": [0.51, 0.51, 0.51, null], "900 K": [0.51, 0.51, 0.52, null]}, "highest_power_factor_over_relaxation_time_1e10_W_per_m_K2_s": {"300 K": null, "600 K": null, "900 K": 15}, "doping_at_that_power_factor_per_cm3": {"300 K": null, "600 K": null, "900 K": 2e+20}, "seebeck_coefficient_at_that_power_factor_microvolt_per_K": {"300 K": null, "600 K": null, "900 K": -136}, "gap_of_these_bands_eV": 7.25}, "structure": {"cell": {"a": 8.315, "b": 6.882, "c": 8.019}, "sites": [["Cs", "4c", 0.1328, 0.25, 0.1432], ["P", "4c", 0.1197, 0.25, 0.6814], ["O", "8d", 0.1188, 0.0619, 0.7699], ["F", "4c", 0.2643, 0.25, 0.5535], ["F", "4c", 0.4811, 0.25, 0.9528]], "relaxed_in": "r²SCAN", "starting_structure": "a measured one from the Crystallography Open Database"}, "ground_state": {"method": "r²SCAN", "program": "dft", "energy_above_hull_meV_per_atom": 0, "magnetic_order": "none"}, "notes_on_the_results": {"notes": ["The bands are r²SCAN's, corrected by a fit to HSE06's own levels at 35 k-points. Near the edges the fit misses a point that is left out of it by about 1 meV, on average.", "The bands have a gap of 7.25 eV, against a gap of 6.16 eV in r²SCAN with spin–orbit coupling.", "Within 0.3 eV of their bottom, the conduction bands have minima at Γ (one valley).", "The sums count the calculated bands' states within 1.2 eV of the band edges, with BoltzTraP2's limit on the Fermi function's argument (fd._FD_XMAX) set to 60. For the second set, our script finds the mean squared velocity at each energy in bins of 0.005 meV, on up to eight randomly shifted k-meshes.", "BoltzTraP2 interpolated the bands from 253 k-points that symmetry leaves distinct, and misses further points near the edges by about 1 meV. The crystal's lattice planes lie up to 8.3 Å apart, so each k-point near a band edge was put on a line of 12 across the zone, at right angles to those planes. As a check, the sums were repeated with lines of half as many, and with a Fourier series that is smoother from one line to the next, each time with other random shifts. That changes the given tables of Seebeck coefficients and conductivities by 5% or less, with a coefficient's size taken as at least 86 μV/K and at most 500. Any that it changes by over 5%, or doesn't give, is null, as is an axis's coefficient wherever its conductivity is. So is any mass or power factor that rests on one, or itself changes by over 10%, or whose best doping isn't settled.", "A Seebeck coefficient is also null where the Fermi level would lie over 0.5 eV beyond the gap, which wasn't calculated."]}, "run_times": {"this_property": ["r²SCAN+SOC single point with band energies, 4 runs (24 atoms, 24 k-points): from 38 s (bands at 26 k-points) to 78 s (bands at 61 k-points) on 16 vCPUs, summing to 3.8 min.", "Gaussian-process model of a hybrid's correction to the bands, 3 runs: 1 to 2 s each on 4 vCPUs (Intel Xeon), summing to 5 s.", "HSE06+SOC single point with band energies, 2 runs (24 atoms, 8 k-points, light settings): 76 s (bands at 12 k-points) and 99 s (bands at 18 k-points) on 32 vCPUs (AMD EPYC).", "r²SCAN+SOC single point with band energies, 2 runs (24 atoms, 24 k-points): 3.0 min (bands at 92 k-points) and 4.0 min (bands at 91 k-points) on 16 vCPUs (Intel Xeon).", "BoltzTraP2, band interpolation and Boltzmann transport, 3 runs (24 atoms, 12 bands): from 14 s (253 irreducible k-points) to 16 s (179 irreducible k-points) on 4 vCPUs (AMD EPYC), summing to 46 s.", "BoltzTraP2, band interpolation and search for valleys (24 atoms, 12 bands, 76 irreducible k-points): 3 s on 4 vCPUs (AMD EPYC).", "Together these used 4.5 vCPU-hours."]}}